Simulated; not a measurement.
{"formula": "Cs2PbO3", "space_group": "Cmcm", "property": "electronic permittivity and Born charges", "method": {"name": "HSE06 perturbation theory, with the ions held, on the structure from r²SCAN", "program": "dft", "known_error": "In our tests of HSE06 on 19 crystals without moments, the electronic permittivity was typically 2% from the measured one, and at worst 35% too low."}, "notes": ["The indices and the reflectance, at normal incidence, hold well below the gap and above the vibrations, and the polarisability is by Clausius and Mossotti's relation. A single permittivity is a mean over directions, and the single index and the reflectance follow from the mean electronic permittivity. The principal indices are listed lowest first, and the birefringence is their spread.", "Tensors have x along a and y in the plane of a and b, and a Born tensor is that of the atom at its site's listed position, with a row for each direction of the field. An element's sites are numbered in the structure's order.", "The structure's stability wasn't tested in HSE06.", "The values leave out spin–orbit coupling.", "The remaining notes are on the crystal's structure and ground state.", "The gap in r²SCAN is typically 20 to 30% too narrow, by our tests."], "values": {"electronic_permittivity": 3.54, "refractive_index": 1.88, "principal_refractive_indices": [1.812, 1.871, 1.957], "birefringence": 0.145, "reflectance_below_the_gap": 0.094, "electronic_polarisability_Å3_per_formula_unit": 14.9, "electronic_permittivity_tensor": [[3.28, 0, 0], [0, 3.5, 0], [0, 0, 3.83]], "born_charges_e": [{"site": "Cs", "mean": 1.39, "tensor": [[1.43, -0.18, 0], [-0.03, 1.51, 0], [0, 0, 1.22]]}, {"site": "Pb", "mean": 3.46, "tensor": [[2.55, 0, 0], [0, 3.07, 0], [0, 0, 4.78]]}, {"site": "O1", "mean": -1.96, "tensor": [[-1.52, 0, 0], [0, -2.62, 0], [0, 0, -1.74]]}, {"site": "O2", "mean": -2.14, "tensor": [[-1.94, 0, 0], [0, -1.74, -0.34], [0, -0.5, -2.74]]}]}, "structure": {"cell": {"a": 11.381, "b": 7.843, "c": 6.087}, "sites": [["Cs", "8g", 0.1627, 0.1459, 0.25], ["Pb", "4c", 0, 0.5889, 0.25], ["O", "4c", 0, 0.849, 0.25], ["O", "8e", 0.3757, 0, 0]], "relaxed_in": "r²SCAN", "starting_structure": "a calculated one from the Materials Project"}, "ground_state": {"method": "r²SCAN", "program": "dft", "energy_above_hull_meV_per_atom": 0, "magnetic_order": "none"}, "run_times": {"this_property": ["HSE06 single point (12 atoms, 3×3×3 k-mesh): 13 s on 16 vCPUs (AMD EPYC).", "HSE06 DFPT permittivity and Born charges with their ground state (12 atoms, 3×3×3 k-mesh, further k-points of its own for the field's response): 76 s on 16 vCPUs (AMD EPYC).", "Together these used 24 vCPU-minutes."]}}